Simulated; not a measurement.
{"formula": "NaBH4", "space_group": "Pnma", "property": "spin–orbit splittings at the band edges", "method": {"name": "r²SCAN with spin–orbit coupling", "program": "dft", "known_error": "In our tests on 11 semiconductors with no atom heavier than tellurium, r²SCAN's split-off energies were typically 5% under the measured ones (in Carrier and Wei, arXiv:cond-mat/0403409), while its gaps are usually too narrow, and its spin splittings have had only one test against measurement (Sakano et al., arXiv:1205.3005)."}, "notes": ["The bands, and so the gap, were made self-consistent with spin–orbit coupling, with no atom moved.", "The crystal has an inversion, which with time reversal keeps every level twofold, so no band's spins are split.", "The remaining notes are on the crystal's structure and ground state.", "The gap in r²SCAN is typically 20 to 30% too narrow, by our tests."], "structure": {"cell": {"a": 8.22, "b": 4.326, "c": 6.006}, "sites": [["Na", "4c", 0.1329, 0.25, 0.237], ["B", "4c", 0.1082, 0.25, 0.735], ["H", "4c", 0.2244, 0.25, 0.6093], ["H", "4c", 0.4818, 0.25, 0.8713], ["H", "8d", 0.1148, 0.021, 0.8528]], "relaxed_in": "r²SCAN", "starting_structure": "a calculated one from the Materials Project"}, "values": {"r²SCAN_gap_without_the_coupling_eV": 7.06, "r²SCAN_gap_with_the_coupling_eV": 7.06, "valence_top_at": "Γ", "conduction_bottom_at": "Γ", "valence_spin_splitting_meV": 0, "valence_spin_splitting_coefficient_α_eV_Å": 0, "conduction_spin_splitting_meV": 0, "conduction_spin_splitting_coefficient_α_eV_Å": 0}, "ground_state": {"method": "r²SCAN", "program": "dft", "energy_above_hull_meV_per_atom": 0, "magnetic_order": "none"}, "notes_on_the_results": {"notes": ["Without the coupling, neither edge is a threefold level that lies clear of the other bands, so no split-off energy is given."]}, "run_times": {"this_property": ["r²SCAN+SOC single point with band energies (24 atoms, 54 k-points, with a search for the band edges over many further k-points): 8 s on 16 vCPUs (AMD EPYC)."]}}